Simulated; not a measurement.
{"formula": "Li3PdSc3O8", "space_group": "R-3m", "property": "effective masses", "method": {"name": "r²SCAN without spin–orbit coupling or phonons, as the bare bands' conductivity masses, averaged over each edge's carriers at 300 K", "program": "The DFT code and BoltzTraP2 26.3.1"}, "notes": ["A carrier's mass is the harmonic mean over directions.", "The distance to the next band is the least at one k-point, among the states within 0.1 eV of the edge.", "Coordinates of k are in the reciprocal axes of the conventional cell.", "The remaining notes are on the crystal's structure and ground state.", "In our tests on compounds of Rh, Ir, Pd, Pt or Au with oxygen or a halogen, the gap in r²SCAN was typically 30 to 50% narrower than HSE06's, which may itself be too wide."], "caution": "Some of these results are doubtful; see the notes after them.", "structure": {"cell": {"a": 6.159, "c": 14.571}, "sites": [["Li", "9d", 0.5, 0, 0.5], ["Pd", "3a", 0, 0, 0], ["Sc", "9e", 0.5, 0, 0], ["O", "6c", 0, 0, 0.2584], ["O", "18h", 0.159, 0.841, 0.0757]], "relaxed_in": "r²SCAN", "starting_structure": "a calculated one from the Alexandria database"}, "values": {"electron_mass_mₑ": 0.98, "electron_masses_by_direction_mₑ": {"in the ab plane": 0.86, "along c": 1.4}, "electron_density_of_states_mass_mₑ": 2.0, "effective_density_of_conduction_states_at_300_K_per_cm3": 7.1e+19, "conduction_bottom_at": "zone-boundary point k = (0, 0.5, 1)", "distance_to_the_next_conduction_band_eV": 0.84, "hole_mass_mₑ": 3.2, "hole_masses_by_direction_mₑ": {"in the ab plane": 2.2, "along c": 46}, "hole_density_of_states_mass_mₑ": 12, "effective_density_of_valence_states_at_300_K_per_cm3": 9.8e+20, "valence_top_at": "zone-boundary point k = (0.5, 0, 0.5)", "distance_to_the_next_valence_band_eV": 0.01}, "ground_state": {"method": "r²SCAN", "program": "dft", "energy_above_hull_meV_per_atom": 59, "magnetic_order": "none"}, "notes_on_the_results": {"on_the_method": {"known_error": "We have no test on bands as narrow as its holes', whose masses depend strongly on the functional, and whose real carriers often hop as small polarons."}}, "run_times": {"this_property": ["r²SCAN single point with band energies, 2 runs (15 atoms, 4×4×4 k-mesh): 7 s (bands at 1 k-point) and 12 s (bands at 44 k-points) on 4 vCPUs (Intel Xeon).", "r²SCAN single point with band energies, 4 runs (15 atoms, 4×4×4 k-mesh): from 9 s (bands at 263 k-points) to 26 s (bands at 320 k-points) on 16 vCPUs (Intel Xeon), summing to 69 s.", "BoltzTraP2, band interpolation and Boltzmann transport (15 atoms, 5 bands, 541 irreducible k-points): 6 s on 4 vCPUs (AMD EPYC).", "Together these used 20 vCPU-minutes."]}}